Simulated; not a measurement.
{"film": "amorphous InGaZnO₄ of low density (4.75 g/cm³)", "defect": "one added H", "method": "Plane-wave PAW DFT in VASP 6.6.1, with the potentials In_d, Ga_d_GW, Zn, O and H, at 450 eV, in a periodic amorphous cell of about 72 metal atoms, made self-consistent at the one k-point (¼, ¼, ¼). Each run begins with a rough one in PBEsol, which in a charged cell gives a BRMIX warning, as it starts from neutral atoms. Every run is a single point at a structure that r²SCAN relaxed in our DFT code, in a cell that a learned potential had quenched. A defect's structure is a minimum from a search about one site. It needn't be the lowest there, nor its charge the stable one. The cell has one defect for about 100 O, and a uniform background cancels any charge. Its O are matched to the perfect film's by the least movement, which also names any vacant site, and a distance from the defect is from the nearest of that site and its H. r²SCAN and LAK are meta-GGAs, and HSE06 is a screened hybrid. A shift is a core electron's binding energy, as XPS sees it, less its element's mean in the perfect cell. An initial-state shift has no hole, and is that of the depth of r²SCAN's 1s level, for the metals too. A shift with the hole comes from the cost in total energy of taking an electron from one atom's O 1s, In 3d, Ga 2p or Zn 2p shell and out of the cell, while the valence electrons relax, without spin, and the atoms and the other core electrons are held. That cost less the 1s level's depth is set against its mean over eight O, or two atoms of that metal, drawn at random from the perfect cell, and the difference is added to the initial-state shift. A defect's cell is aligned with the perfect one on the levels of the half of the atoms that lie furthest from the defect. The atoms described are any hydroxyl's O, the nearest metal to any H on metal and, where electrons are trapped, the nearby metal or pair of metals whose spheres gain most s electrons in r²SCAN. Beside an H, those must also match the metals that hold the electrons in our DFT code. If that leaves no O or no metal, the most changed one is added, which is that within 4 Å whose 1s level the defect moves most, up or down. In, Ga and Zn count as bonded to O within 2.65, 2.35 and 2.5 Å, and to H within 2.45, 2.2 and 2.25, and H to O within 1.3.", "film's_making": "The film is modelled by 8 cubic, periodic and stoichiometric cells of 168 atoms, with no surface and no hydrogen of their own. A learned potential cooled each from a melt, at 10 K/ps from 1,900 to 700 K, in a swollen box that it then released, which left it less dense, with wider voids. r²SCAN relaxed the cells to zero pressure, though a cube keeps a shear stress of about 1 GPa, and aged them: it put a vacancy (neutral, and +2) or a proton at each O, or a hydride beside each metal atom, relaxed, undid that and relaxed again, and kept any form that was over 0.04 eV lower with no O–O or metal–metal bond. A wider search can still find lower ones. A sputtered or ALD film isn't made so, and its structure may differ.", "known_errors": "An initial-state shift can have the wrong sign beside a defect: in our first 450 or so defects, r²SCAN's hole added 0.4 to 1.0 eV at a hydroxyl, and took 0.3 to 1.0 eV from a metal with trapped electrons, 0.2 ± 0.1 from a hydride's metal and 0.1 ± 0.2 from an O beside a vacancy. Beside a charged defect that was alone, with no free carriers, the shifts would be roughly 0.2 eV higher for each positive charge and lower for each negative one, which can be 100% of them, and that isn't added. The few drawn atoms leave the zero of the shifts with a hole unsure by about 0.04 eV, or 8% of a shift of 0.5 eV. In five defects' cells, a cutoff of 600 eV or four k-points moved r²SCAN's shifts by at most 0.01 eV, or 2% of their mean size. Between gases, such shifts were within about 5% of those of PySCF with all electrons, though each metal had only two or three gases. No larger cell was tried, and no second code has repeated a film.", "lab_check": "Against hydroxyls' measured O 1s shifts in eight crystalline hydroxides and oxyhydroxides, r²SCAN's were 14% (0.16 eV) off on average, mostly too small, which passes our bar of 25%. LAK's and HSE06's were 12% off. In amorphous InGaZnO₄, ZnGa₂O₄ and ZnAl₂O₄, seven separations of O 1s from a metal's line, less the same in that metal's own oxide, were 92% (0.23 eV) off in r²SCAN, which misses that bar, though the sources themselves scatter by 0.1 to 0.3 eV. The shifts of metal–metal bonds in GaSe and InSe had the right sign and were 33% too small, but are too few for a test. No shift at a vacancy or a hydride was checked.", "series": "XPS shifts: added H atoms in amorphous InGaZnO₄ of low density (4.75 g/cm³)", "cell": {"name": "cell 2, site 110", "atoms_with_no_defect": "In24 Ga24 Zn24 O96", "side_Å": 13.91, "film's_density_g/cm³": 4.75}, "charge": "−1", "hydrogen_is": "a hydroxyl", "atoms_within_4_Å_of_the_defect_or_described_below,_by_their_numbers_in_this_cell,_xyz_in_Å": "H 168: 0.00 0.00 0.00; O 157: 0.04 0.89 0.40; O 110: 0.10 -1.73 -0.27; Zn 53: -1.82 1.28 0.48; Ga 40: 0.28 -1.69 1.57; O 86: -2.43 -0.35 -0.63; In 6: 1.40 1.89 -1.11; O 131: 2.02 -0.98 1.53; In 14: -1.27 -1.51 -1.92; In 15: 2.22 -1.51 -0.65; O 149: 2.08 0.07 -1.98; O 102: -1.04 -1.11 2.68; O 123: 2.63 1.76 0.71; O 89: -0.77 0.21 -3.16; Ga 41: 2.67 0.62 2.12; O 134: -2.09 2.96 -0.52; O 125: -3.05 1.01 2.00; O 162: 0.38 -2.31 -3.00; Ga 39: -2.84 -0.72 2.53; Zn 66: -0.64 3.35 -1.85", "about_this_form": ["In r²SCAN this form's highest filled level lies over the conduction edge or within 0.3 eV of it, so in a larger cell the band may take its electrons.", "Its H is bonded as at charge +1, and metals nearby trap the two further electrons. Except in Ga-rich films with no In, such forms nearly always lie over their site's form at +1 in HSE06, even with the Fermi level at the conduction edge.", "The film doesn't go back once this defect is undone, so its changes include a lasting rearrangement."], "atoms": [{"line": "O 1s of atom 157", "is": "a hydroxyl's O", "neighbours_(and_how_many_O_each_metal_has)": "Zn at 1.91 Å (4 O), In at 2.26 Å (4 O); H at 0.977 Å", "from_the_defect_Å": 0.98, "in_the_perfect_film": "Zn at 1.90 Å (4 O), Zn at 1.92 Å (4 O), In at 2.01 Å (4 O)", "moved_from_there_Å": 2.67, "initial-state_shift_in_r²SCAN_eV": -0.53, "of_which_the_change_from_the_perfect_film_eV": -0.15, "shift_with_the_hole_eV": {"r²SCAN": -0.1, "LAK": 0.03, "HSE06": -0.16}}, {"line": "In 3d of atom 6", "is": "a metal with a share of the trapped electrons", "neighbours": "O at 2.13, 2.20, 2.25 and 2.26 Å; nearest metal Zn at 2.61 Å", "from_the_defect_Å": 2.6, "in_the_perfect_film": "O at 2.01, 2.03, 2.04 and 2.07 Å; nearest metal In at 3.22 Å", "moved_from_there_Å": 0.75, "s_electrons_gained_in_r²SCAN": 0.09, "initial-state_shift_in_r²SCAN_eV": -0.21, "of_which_the_change_from_the_perfect_film_eV": -0.44, "shift_with_the_hole_eV": {"r²SCAN": -0.75, "LAK": -0.77, "HSE06": -0.83}}, {"line": "Zn 2p of atom 66", "is": "a metal with a share of the trapped electrons", "neighbours": "O at 2.00, 2.00 and 2.40 Å; nearest metal In at 2.61 Å", "from_the_defect_Å": 3.88, "in_the_perfect_film": "O at 1.90, 1.98, 1.99 and 2.02 Å; nearest metal Zn at 2.76 Å", "moved_from_there_Å": 0.57, "s_electrons_gained_in_r²SCAN": 0.09, "initial-state_shift_in_r²SCAN_eV": 0.66, "of_which_the_change_from_the_perfect_film_eV": 0.54, "shift_with_the_hole_eV": {"r²SCAN": 0.03, "LAK": 0.03, "HSE06": -0.04}}], "other_atoms_within_4_Å": {"columns": "the atom (and its neighbours), its distance from the defect in Å, its initial-state shift in r²SCAN, and the change in that from the perfect film, in eV", "rows": ["O 110 (In2Ga) 1.75 -0.23 -0.04", "Zn 53 (4 O) 2.27 -0.50 -0.72", "Ga 40 (4 O) 2.32 -0.14 -0.07", "O 86 (InGaZn) 2.54 -0.37 -0.35", "O 131 (InGa2) 2.71 0.12 -0.09", "In 14 (6 O) 2.76 -0.10 -0.06", "In 15 (5 O) 2.76 0.31 -0.04", "O 149 (In3) 2.87 -0.08 -0.63", "O 102 (Ga2Zn) 3.08 0.40 -0.22", "O 123 (In2Ga) 3.24 -0.61 -0.78", "O 89 (In2Ga, was In2GaZn) 3.26 -0.14 -0.28", "Ga 41 (4 O) 3.46 -0.13 -0.11", "O 134 (Zn4) 3.66 -0.05 0.01", "O 125 (InGaZn, was InGa2) 3.78 -0.11 -0.32", "O 162 (In2Ga) 3.80 -0.32 -0.14", "Ga 39 (4 O) 3.87 0.43 -0.16"]}, "initial-state_shifts_in_r²SCAN_of_the_cell's_95_O_other_than_a_hydroxyl's": {"mean_change_from_the_perfect_film_of_the_10_within_4_Å_eV": -0.28, "greatest_eV": {"here": 1.34, "at_the_same_sites_in_the_perfect_film": 1.26}, "number_over_+0.8_eV": {"here": 3, "at_the_same_sites_in_the_perfect_film": 3}}, "rough_addition_to_the_shifts_beside_the_defect_if_it_were_alone,_with_no_background_or_free_carriers,_as_a_point_charge_in_the_film's_calculated_static_permittivity_eV": -0.31, "mean_seconds_for_one_hole_on_16_vCPUs,_with_the_last_two_starting_from_r²SCAN's_orbitals": {"the start in PBEsol": 345, "r²SCAN": 544, "LAK": 668, "HSE06": 2352}, "run_times": ["r²SCAN ground state, with core levels and field gradients, in VASP, 2 runs (168 to 169 atoms): 495 to 542 s each on 16 vCPUs (Intel Xeon).", "single points with a core hole in r²SCAN, then LAK, then HSE06, in VASP, 3 runs (169 atoms): 2,810 to 4,752 s each on 16 vCPUs (AMD EPYC, Intel Xeon).", "LAK ground state, with core levels and field gradients, in VASP (169 atoms): 804 s on 16 vCPUs (Intel Xeon).", "HSE06 ground state, with core levels and field gradients, in VASP (169 atoms): 3,544 s on 16 vCPUs (AMD EPYC)."]}